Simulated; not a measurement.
{"material": "I4₁/amd TiO₂(101) on Fm-3m Au(111)", "what": "A dielectric film's permittivity, and the inverse capacitance of its ideal interface, calculated in r²SCAN+rVV10", "check_against_measurements": "The interface capacitance from this method failed its check against measurements, so it is only an ideal, abrupt interface's and shouldn't be taken for a real device's. On six measured capacitors it did worse than guessing, being about 60 m²/F too low for two of amorphous Al₂O₃, for which sapphire stood in, and from 7 too low to 9 too high for the others. The permittivities were far better than guessing, but also missed the bars that were set beforehand: the static one through a few crystals with soft modes, and the electronic one narrowly.", "cell": {"method": "Both lattices are from r²SCAN+rVV10 in VASP, and the electrode is strained to fit the film. This is the pair's smallest fit, whose faces needn't be those that would grow. The learned potential PET-MAD, with D3's dispersion, relaxed 32 placings and chose the endings and how the two lie. r²SCAN+rVV10 in our DFT code then relaxed the stack to 0.01 eV/Å, within any symmetry that it nearly had, and with the electrode's last 3 Å held where that potential left it. The DFT runs have no spin. It wasn't searched for unstable modes, and nothing tests whether the two would react.", "film": {"bulk_lattice_lengths_A": [3.785, 3.785, 9.516], "atoms": 108, "thickness_between_outer_atoms_A": 19.8, "plane_at_the_interface_before_relaxing": "3 O"}, "electrode": {"bulk_lattice_lengths_A": [4.112, 4.112, 4.112], "atoms": 40, "thickness_between_outer_atoms_A": 9.6, "plane_at_the_interface_before_relaxing": "8 Au", "strain_in_the_plane": "+1.7% and −2.4%"}, "shortest_distance_across": "2.39 Å, from the electrode's Au to the film's O"}, "with_frozen_ions": {"method": "r²SCAN+rVV10, with electrons and then holes drawn in by a charged sheet over the film. The ions are frozen.", "program": "our DFT code", "no_value": "The gate changed the filling of the film's own levels by more than our limit, which is 2% of the added carriers, with both electrons and holes. That says nothing of a real stack's leakage, since this functional's gaps are too narrow and the levels may belong to the film's cut faces."}, "bulk_crystal": {"method": "The dielectric response of the film's bulk crystal in r²SCAN+rVV10, along the film's normal, at 0 K and in a fixed cell", "program": "our DFT code", "known_error": "Against measurements, the electronic value was 5% too high on average (41 crystals). The static one was a median of 5% off (43), but up to 60% too high where a mode is soft, and over three times too high in rutile.", "pressure_at_this_lattice_GPa": -1.0, "static_permittivity": 54.2, "electronic_permittivity": 6.12}, "structure": {"about": "As relaxed above. The first 108 atoms are the film's.", "cell_in_the_plane_A": [[-5.678, -5.121], [5.678, -5.121]], "symbols": "O Ti O O Ti O O Ti O O Ti O O Ti O O Ti O O Ti O O Ti O O Ti O O Ti O O Ti O O Ti O O Ti O O Ti O O Ti O O Ti O O Ti O O Ti O O Ti O O Ti O O Ti O O Ti O O Ti O O Ti O O Ti O O Ti O O Ti O O Ti O O Ti O O Ti O O Ti O O Ti O O Ti O O Ti O O Ti O O Ti O Au Au Au Au Au Au Au Au Au Au Au Au Au Au Au Au Au Au Au Au Au Au Au Au Au Au Au Au Au Au Au Au Au Au Au Au Au Au Au Au", "positions_A": "-1.96 -4.07 37.71; -1.96 -2.47 36.84; -0.06 -1.96 37.06; 3.72 -5.63 36.31; -0.07 -0.13 36.30; -1.96 -3.41 35.34; -0.06 -0.54 34.26; -1.96 -3.91 33.41; -0.06 -3.51 33.33; -1.96 -2.01 32.78; -0.06 -1.65 32.70; -1.96 -4.96 31.87; -0.06 -2.03 30.74; -0.06 -0.23 29.95; -0.06 -4.97 29.84; -1.96 -3.48 29.28; -0.06 -3.11 29.17; -0.06 -1.29 28.38; -0.06 -3.48 27.24; -0.06 -1.66 26.46; 3.72 -6.40 26.34; -1.96 -4.92 25.78; -0.06 -4.54 25.67; -0.07 -2.73 24.88; -0.07 -4.92 23.74; -0.07 -3.10 22.95; -1.96 -2.73 22.84; -0.07 -1.24 22.28; 3.72 -5.97 22.20; -0.06 -4.19 21.37; 3.71 -6.42 20.26; -0.07 -4.55 19.38; -1.96 -4.16 19.32; -0.06 -2.72 18.57; -1.96 -2.23 18.73; 3.76 -5.69 17.91; 1.83 -4.07 37.71; 1.83 -2.47 36.84; -1.96 -7.08 37.06; -3.85 -5.63 36.31; -1.96 -5.25 36.30; 1.83 -3.41 35.34; -1.96 -5.66 34.26; 1.83 -3.91 33.41; 3.72 -3.51 33.33; 1.83 -2.01 32.78; -1.96 -6.77 32.70; 1.83 -4.96 31.87; -1.96 -7.15 30.74; -1.96 -5.35 29.95; 3.72 -4.97 29.84; 1.83 -3.48 29.28; -1.96 -8.23 29.17; -1.96 -6.41 28.38; 3.72 -3.48 27.24; -1.96 -6.78 26.46; -3.85 -6.40 26.34; 1.83 -4.92 25.78; 3.72 -4.54 25.67; -1.96 -7.85 24.88; 3.72 -4.92 23.74; -1.96 -8.22 22.95; 1.83 -2.73 22.84; -1.96 -6.36 22.28; -3.85 -5.97 22.21; 3.72 -4.20 21.37; -3.85 -6.43 20.27; 3.72 -4.54 19.38; 1.83 -4.17 19.31; -1.96 -7.84 18.58; 1.83 -2.23 18.74; -3.86 -5.70 17.92; -0.06 -9.19 37.71; -0.06 -7.59 36.84; 1.83 -7.08 37.06; -0.06 -5.63 36.31; 1.83 -5.25 36.30; -0.06 -8.53 35.34; 1.83 -5.66 34.26; -0.06 -9.03 33.41; -3.85 -3.51 33.33; -0.06 -7.13 32.78; 1.83 -6.77 32.70; -0.06 -10.08 31.87; 1.83 -7.15 30.74; 1.83 -5.35 29.95; -3.85 -4.97 29.84; -0.06 -8.60 29.28; 1.83 -8.23 29.18; 1.83 -6.41 28.38; -3.85 -3.47 27.24; 1.83 -6.77 26.46; -0.06 -6.40 26.34; -0.06 -10.04 25.78; -3.85 -4.54 25.68; 1.83 -7.85 24.88; -3.85 -4.92 23.75; 1.83 -8.22 22.95; -0.06 -7.85 22.84; 1.83 -6.36 22.28; -0.06 -5.97 22.20; -3.85 -4.20 21.37; -0.06 -6.42 20.26; -3.85 -4.53 19.39; -0.06 -9.28 19.33; 1.83 -7.83 18.60; -0.07 -7.35 18.72; -0.10 -5.69 17.91; -2.57 -4.57 6.00; -2.57 -2.87 8.44; -1.16 -3.73 10.81; -2.57 -4.61 13.18; -2.56 -2.90 15.59; 1.69 -2.01 6.00; -3.99 -5.43 8.44; -2.57 -6.30 10.80; 1.69 -2.03 13.18; -3.99 -5.44 15.55; 0.27 -4.57 6.00; 0.26 -2.87 8.44; 1.69 -3.73 10.81; 0.27 -4.60 13.15; 0.28 -2.91 15.57; -1.15 -7.13 6.00; -1.15 -5.43 8.44; 0.26 -6.30 10.80; -1.15 -7.16 13.17; -1.16 -5.46 15.55; 3.11 -4.57 6.00; 3.10 -2.87 8.44; -1.15 -8.86 10.82; 3.11 -4.60 13.16; 3.09 -2.91 15.57; 1.69 -7.13 6.00; 1.68 -5.43 8.44; 3.11 -6.30 10.80; 1.69 -7.16 13.17; 1.69 -5.47 15.52; 0.27 -9.69 6.00; 0.26 -7.99 8.44; -3.99 -3.74 10.82; 0.26 -9.73 13.19; 0.26 -8.02 15.59; -1.15 -2.01 6.00; 4.52 -5.43 8.44; 0.27 -1.18 10.80; -1.15 -2.03 13.18; 4.53 -5.45 15.55"}, "run_times": ["structure search with the learned potential PET-MAD and D3 (148 atoms): 353 s on 16 vCPUs (AMD EPYC).", "r²SCAN+rVV10 relaxation of the stack in our DFT code (148 atoms): 396 s on 32 vCPUs (AMD EPYC).", "r²SCAN+rVV10 gating of the stack with frozen ions in our DFT code, 2 runs (148 atoms): 709 to 750 s each on 32 vCPUs (AMD EPYC).", "r²SCAN+rVV10 dielectric response of the bulk crystal in our DFT code (6 atoms): 31 s on 16 vCPUs (AMD EPYC)."]}